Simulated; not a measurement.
{"series": "Guests on sites of Os at the I2 stacking fault on (0 0 0 1) in hcp Os", "what_changes": "the guest", "about": "These values are gathered from the members' own records, and the series may have further members that aren't given here. A pair of members is compared in the methods that have both. The methods disagree on it if two put it in opposite orders, each by more than any stated margin, and it's otherwise too close to tell if one is within that margin. Signs are counted likewise. A percentage is null where the mean size is within the margin. Agreement between methods doesn't show that they're right.", "quantities": [{"quantity": "the segregation energy on the site nearest the fault's middle, in eV", "methods_and_checks": [{"for": ["a vacancy of Os"], "about": "Each energy is against a site far from the fault, and is negative where the fault binds the guest. r²SCAN relaxed a member in our DFT code, with plane waves and PAW, and any other functional is a single point on that structure, scaled to its own volume but for HSE06 and TASK. These segregation energies haven't been checked against measurements."}, {"for": ["Li on a site of Os", "Be on a site of Os", "Mg on a site of Os", "Al on a site of Os", "Si on a site of Os", "P on a site of Os", "S on a site of Os", "Ca on a site of Os", "Sc on a site of Os", "Ti on a site of Os", "V on a site of Os", "Cr on a site of Os", "Mn on a site of Os", "Fe on a site of Os", "Co on a site of Os", "Ni on a site of Os", "Cu on a site of Os", "Zn on a site of Os", "Ga on a site of Os", "Ge on a site of Os", "As on a site of Os", "Se on a site of Os", "Y on a site of Os", "Zr on a site of Os", "Nb on a site of Os", "Mo on a site of Os", "Ru on a site of Os", "Rh on a site of Os", "Pd on a site of Os", "Ag on a site of Os", "Cd on a site of Os", "In on a site of Os", "Sn on a site of Os", "Sb on a site of Os", "Te on a site of Os", "La on a site of Os", "Hf on a site of Os", "Ta on a site of Os", "W on a site of Os", "Re on a site of Os", "Ir on a site of Os", "Pt on a site of Os", "Au on a site of Os", "Bi on a site of Os"], "about": "Each energy is against a site far from the fault, and is negative where the fault binds the guest. r²SCAN relaxed a member in our DFT code, with plane waves and PAW, and any other functional is a single point on that structure, scaled to its own volume but for HSE06 and TASK. No segregation energy has been checked directly. The changes that they imply in an intrinsic fault's energy missed their check against four measured alloys of Cu and Ag, with 5 to 10% of solute: all fell, as measured, but the median error was 75% (8 mJ/m²), and the three of Cu fell too far."}], "members": [{"member": "a vacancy of Os", "note": "The two farthest sites differ by 0.054 eV, or 17% of the largest energy near the fault, so the reference is that uncertain.", "r2SCAN": -0.325, "PBEsol": -0.301, "RPBE": -0.302}, {"member": "Li on a site of Os", "note": "The two farthest sites differ by 0.060 eV, or 14% of the largest energy near the fault, so the reference is that uncertain.", "r2SCAN": -0.426, "PBEsol": -0.385, "RPBE": -0.397}, {"member": "Be on a site of Os", "note": "The two farthest sites differ by 0.061 eV, or 21% of the largest energy near the fault, so the reference is that uncertain.", "r2SCAN": -0.294, "PBEsol": -0.275, "RPBE": -0.266}, {"member": "Mg on a site of Os", "note": "The two farthest sites differ by 0.060 eV, or 9% of the largest energy near the fault, so the reference is that uncertain.", "r2SCAN": -0.676, "PBEsol": -0.633, "RPBE": -0.641}, {"member": "Al on a site of Os", "note": "The two farthest sites differ by 0.057 eV, or 11% of the largest energy near the fault, so the reference is that uncertain.", "r2SCAN": -0.514, "PBEsol": -0.49, "RPBE": -0.482}, {"member": "Si on a site of Os", "note": "The two farthest sites differ by 0.049 eV, or 11% of the largest energy near the fault, so the reference is that uncertain.", "r2SCAN": -0.442, "PBEsol": -0.427, "RPBE": -0.418}, {"member": "P on a site of Os", "note": "The two farthest sites differ by 0.030 eV, or 5% of the largest energy near the fault, so the reference is that uncertain.", "r2SCAN": -0.6, "PBEsol": -0.517, "RPBE": -0.546}, {"member": "S on a site of Os", "note": "The guest lies 0.55 Å off its site at the reference, and not every direction was tried at each site. ", "r2SCAN": -0.615, "PBEsol": -0.503, "RPBE": -0.533}, {"member": "Ca on a site of Os", "note": "r²SCAN in VASP gave no result, as its run crashed, or ran out of time or memory. The two farthest sites differ by 0.045 eV, or 4% of the largest energy near the fault, so the reference is that uncertain.", "r2SCAN": -1.217, "PBEsol": -1.087, "RPBE": -1.129}, {"member": "Sc on a site of Os", "r2SCAN": -0.728, "PBEsol": -0.647, "RPBE": -0.673}, {"member": "Ti on a site of Os", "r2SCAN": -0.313, "PBEsol": -0.27, "RPBE": -0.288}, {"member": "V on a site of Os", "r2SCAN": -0.046, "PBEsol": -0.028, "RPBE": -0.044}, {"member": "Cr on a site of Os", "note": "The guest's moment differs by over 1 μB between sites, so their energies are of unlike magnetic states. In PBEsol the largest moments at the main sites are 0, 0.16 and 0 μB, unlike r²SCAN's, so its energies are of another magnetic state. In RPBE the largest moments at the main sites are 0, 1.32 and 0 μB, unlike r²SCAN's, so its energies are of another magnetic state.", "r2SCAN": -0.105, "PBEsol": 0.153, "RPBE": 0.085}, {"member": "Mn on a site of Os", "note": "In PBEsol the largest moments at the main sites are 0, 2.12 and 0.5 μB, unlike r²SCAN's, so its energies are of another magnetic state. In RPBE the largest moments at the main sites are 1.58, 2.57 and 1.86 μB, unlike r²SCAN's, so its energies are of another magnetic state.", "r2SCAN": -0.3, "PBEsol": 0.084, "RPBE": -0.103}, {"member": "Fe on a site of Os", "note": "r²SCAN in VASP gave no result, as its run crashed, or ran out of time or memory. In PBEsol the largest moments at the main sites are 0, 1.76 and 0.64 μB, unlike r²SCAN's, so its energies are of another magnetic state. In RPBE the largest moments at the main sites are 1.57, 2.21 and 1.7 μB, unlike r²SCAN's, so its energies are of another magnetic state.", "r2SCAN": -0.235, "PBEsol": 0.022, "RPBE": -0.097}, {"member": "Co on a site of Os", "note": "The two farthest sites differ by 0.031 eV, or 21% of the largest energy near the fault, so the reference is that uncertain. In PBEsol the largest moments at the main sites are 0, 0 and 0 μB, unlike r²SCAN's, so its energies are of another magnetic state. In RPBE the largest moments at the main sites are 0, 0 and 0 μB, unlike r²SCAN's, so its energies are of another magnetic state.", "r2SCAN": -0.148, "PBEsol": -0.098, "RPBE": -0.117}, {"member": "Ni on a site of Os", "note": "The two farthest sites differ by 0.042 eV, or 15% of the largest energy near the fault, so the reference is that uncertain.", "r2SCAN": -0.289, "PBEsol": -0.262, "RPBE": -0.274}, {"member": "Cu on a site of Os", "note": "The two farthest sites differ by 0.059 eV, or 13% of the largest energy near the fault, so the reference is that uncertain.", "r2SCAN": -0.449, "PBEsol": -0.418, "RPBE": -0.434}, {"member": "Zn on a site of Os", "note": "The two farthest sites differ by 0.066 eV, or 11% of the largest energy near the fault, so the reference is that uncertain.", "r2SCAN": -0.58, "PBEsol": -0.539, "RPBE": -0.558}, {"member": "Ga on a site of Os", "note": "The two farthest sites differ by 0.064 eV, or 10% of the largest energy near the fault, so the reference is that uncertain.", "r2SCAN": -0.621, "PBEsol": -0.583, "RPBE": -0.594}, {"member": "Ge on a site of Os", "note": "r²SCAN in VASP gave no result, as its run crashed, or ran out of time or memory. The two farthest sites differ by 0.057 eV, or 9% of the largest energy near the fault, so the reference is that uncertain.", "r2SCAN": -0.665, "PBEsol": -0.622, "RPBE": -0.629}, {"member": "As on a site of Os", "note": "The two farthest sites differ by 0.041 eV, or 5% of the largest energy near the fault, so the reference is that uncertain.", "r2SCAN": -0.788, "PBEsol": -0.717, "RPBE": -0.732}, {"member": "Se on a site of Os", "note": "The two farthest sites differ by 0.033 eV, or 4% of the largest energy near the fault, so the reference is that uncertain.", "r2SCAN": -0.874, "PBEsol": -0.741, "RPBE": -0.753}, {"member": "Y on a site of Os", "r2SCAN": -1.241, "PBEsol": -1.11, "RPBE": -1.131}, {"member": "Zr on a site of Os", "r2SCAN": -0.715, "PBEsol": -0.636, "RPBE": -0.644}, {"member": "Nb on a site of Os", "r2SCAN": -0.288, "PBEsol": -0.253, "RPBE": -0.254}, {"member": "Mo on a site of Os", "note": "The two farthest sites differ by 0.015 eV, or 56% of the largest energy near the fault, so the reference is that uncertain.", "r2SCAN": -0.027, "PBEsol": -0.022, "RPBE": -0.024}, {"member": "Ru on a site of Os", "r2SCAN": -0.04, "PBEsol": -0.031, "RPBE": -0.039}, {"member": "Rh on a site of Os", "r2SCAN": -0.254, "PBEsol": -0.223, "RPBE": -0.233}, {"member": "Pd on a site of Os", "note": "The two farthest sites differ by 0.038 eV, or 7% of the largest energy near the fault, so the reference is that uncertain.", "r2SCAN": -0.525, "PBEsol": -0.473, "RPBE": -0.488}, {"member": "Ag on a site of Os", "note": "The two farthest sites differ by 0.059 eV, or 7% of the largest energy near the fault, so the reference is that uncertain.", "r2SCAN": -0.794, "PBEsol": -0.717, "RPBE": -0.743}, {"member": "Cd on a site of Os", "note": "The two farthest sites differ by 0.071 eV, or 7% of the largest energy near the fault, so the reference is that uncertain.", "r2SCAN": -0.965, "PBEsol": -0.877, "RPBE": -0.904}, {"member": "In on a site of Os", "note": "The two farthest sites differ by 0.072 eV, or 7% of the largest energy near the fault, so the reference is that uncertain.", "r2SCAN": -1.014, "PBEsol": -0.934, "RPBE": -0.949}, {"member": "Sn on a site of Os", "note": "The two farthest sites differ by 0.066 eV, or 7% of the largest energy near the fault, so the reference is that uncertain.", "r2SCAN": -1.011, "PBEsol": -0.94, "RPBE": -0.945}, {"member": "Sb on a site of Os", "note": "The two farthest sites differ by 0.054 eV, or 5% of the largest energy near the fault, so the reference is that uncertain.", "r2SCAN": -1.024, "PBEsol": -0.953, "RPBE": -0.955}, {"member": "Te on a site of Os", "note": "The two farthest sites differ by 0.035 eV, or 3% of the largest energy near the fault, so the reference is that uncertain.", "r2SCAN": -1.093, "PBEsol": -1.007, "RPBE": -1.017}, {"member": "La on a site of Os", "r2SCAN": -1.663, "PBEsol": -1.467, "RPBE": -1.517}, {"member": "Hf on a site of Os", "r2SCAN": -0.681, "PBEsol": -0.62, "RPBE": -0.638}, {"member": "Ta on a site of Os", "r2SCAN": -0.318, "PBEsol": -0.291, "RPBE": -0.295}, {"member": "W on a site of Os", "note": "The two farthest sites differ by 0.017 eV, or 29% of the largest energy near the fault, so the reference is that uncertain.", "r2SCAN": -0.059, "PBEsol": -0.057, "RPBE": -0.056}, {"member": "Re on a site of Os", "r2SCAN": 0.053, "PBEsol": 0.044, "RPBE": 0.045}, {"member": "Ir on a site of Os", "r2SCAN": -0.199, "PBEsol": -0.178, "RPBE": -0.179}, {"member": "Pt on a site of Os", "note": "The two farthest sites differ by 0.031 eV, or 6% of the largest energy near the fault, so the reference is that uncertain.", "r2SCAN": -0.491, "PBEsol": -0.446, "RPBE": -0.451}, {"member": "Au on a site of Os", "note": "The two farthest sites differ by 0.051 eV, or 6% of the largest energy near the fault, so the reference is that uncertain.", "r2SCAN": -0.811, "PBEsol": -0.74, "RPBE": -0.753}, {"member": "Bi on a site of Os", "note": "The two farthest sites differ by 0.062 eV, or 5% of the largest energy near the fault, so the reference is that uncertain.", "r2SCAN": -1.355, "PBEsol": -1.248, "RPBE": -1.261}], "agreement": {"margin": 0.01, "all methods": {"on_each_member's_sign": {"agree": 42, "disagree": 3}, "on_each_pair's_order": {"agree": 939, "disagree": 26, "too_close_to_tell": 25}}, "PBEsol against r2SCAN": {"on_each_member's_sign": {"agree": 42, "disagree": 3}, "on_each_pair's_order": {"agree": 944, "disagree": 26, "too_close_to_tell": 20}, "mean_difference": 0.0734, "mean_absolute_difference_as_percent_of_the_mean_size": 12.8, "mean_absolute_difference_in_changes_between_members_as_percent_of_their_mean_size": 15.9}, "RPBE against r2SCAN": {"on_each_member's_sign": {"agree": 44, "disagree": 1}, "on_each_pair's_order": {"agree": 952, "disagree": 15, "too_close_to_tell": 23}, "mean_difference": 0.0535, "mean_absolute_difference_as_percent_of_the_mean_size": 9.4, "mean_absolute_difference_in_changes_between_members_as_percent_of_their_mean_size": 11.0}}}, {"quantity": "the segregation energy on the next site, 3.3 Å from the fault's middle, in eV", "methods_and_checks": [{"for": ["a vacancy of Os"], "about": "Each energy is against a site far from the fault, and is negative where the fault binds the guest. r²SCAN relaxed a member in our DFT code, with plane waves and PAW, and any other functional is a single point on that structure, scaled to its own volume but for HSE06 and TASK. These segregation energies haven't been checked against measurements."}, {"for": ["Li on a site of Os", "Be on a site of Os", "Mg on a site of Os", "Al on a site of Os", "Si on a site of Os", "P on a site of Os", "S on a site of Os", "Ca on a site of Os", "Sc on a site of Os", "Ti on a site of Os", "V on a site of Os", "Cr on a site of Os", "Mn on a site of Os", "Fe on a site of Os", "Co on a site of Os", "Ni on a site of Os", "Cu on a site of Os", "Zn on a site of Os", "Ga on a site of Os", "Ge on a site of Os", "As on a site of Os", "Se on a site of Os", "Y on a site of Os", "Zr on a site of Os", "Nb on a site of Os", "Mo on a site of Os", "Ru on a site of Os", "Rh on a site of Os", "Pd on a site of Os", "Ag on a site of Os", "Cd on a site of Os", "In on a site of Os", "Sn on a site of Os", "Sb on a site of Os", "Te on a site of Os", "La on a site of Os", "Hf on a site of Os", "Ta on a site of Os", "W on a site of Os", "Re on a site of Os", "Ir on a site of Os", "Pt on a site of Os", "Au on a site of Os", "Bi on a site of Os"], "about": "Each energy is against a site far from the fault, and is negative where the fault binds the guest. r²SCAN relaxed a member in our DFT code, with plane waves and PAW, and any other functional is a single point on that structure, scaled to its own volume but for HSE06 and TASK. No segregation energy has been checked directly. The changes that they imply in an intrinsic fault's energy missed their check against four measured alloys of Cu and Ag, with 5 to 10% of solute: all fell, as measured, but the median error was 75% (8 mJ/m²), and the three of Cu fell too far."}], "members": [{"member": "a vacancy of Os", "note": "The two farthest sites differ by 0.054 eV, or 17% of the largest energy near the fault, so the reference is that uncertain.", "r2SCAN": -0.054, "PBEsol": -0.05, "RPBE": -0.052}, {"member": "Li on a site of Os", "note": "The two farthest sites differ by 0.060 eV, or 14% of the largest energy near the fault, so the reference is that uncertain.", "r2SCAN": -0.092, "PBEsol": -0.076, "RPBE": -0.086}, {"member": "Be on a site of Os", "note": "The two farthest sites differ by 0.061 eV, or 21% of the largest energy near the fault, so the reference is that uncertain.", "r2SCAN": -0.087, "PBEsol": -0.081, "RPBE": -0.08}, {"member": "Mg on a site of Os", "note": "The two farthest sites differ by 0.060 eV, or 9% of the largest energy near the fault, so the reference is that uncertain.", "r2SCAN": -0.158, "PBEsol": -0.136, "RPBE": -0.148}, {"member": "Al on a site of Os", "note": "The two farthest sites differ by 0.057 eV, or 11% of the largest energy near the fault, so the reference is that uncertain.", "r2SCAN": -0.142, "PBEsol": -0.129, "RPBE": -0.132}, {"member": "Si on a site of Os", "note": "The two farthest sites differ by 0.049 eV, or 11% of the largest energy near the fault, so the reference is that uncertain.", "r2SCAN": -0.152, "PBEsol": -0.143, "RPBE": -0.142}, {"member": "P on a site of Os", "note": "The two farthest sites differ by 0.030 eV, or 5% of the largest energy near the fault, so the reference is that uncertain.", "r2SCAN": -0.211, "PBEsol": -0.195, "RPBE": -0.199}, {"member": "S on a site of Os", "note": "The guest lies 0.55 Å off its site at the reference, and not every direction was tried at each site. ", "r2SCAN": -0.211, "PBEsol": -0.17, "RPBE": -0.167}, {"member": "Ca on a site of Os", "note": "r²SCAN in VASP gave no result, as its run crashed, or ran out of time or memory. The two farthest sites differ by 0.045 eV, or 4% of the largest energy near the fault, so the reference is that uncertain.", "r2SCAN": -0.28, "PBEsol": -0.227, "RPBE": -0.253}, {"member": "Sc on a site of Os", "r2SCAN": -0.136, "PBEsol": -0.105, "RPBE": -0.124}, {"member": "Ti on a site of Os", "r2SCAN": -0.037, "PBEsol": -0.027, "RPBE": -0.037}, {"member": "V on a site of Os", "r2SCAN": -0.004, "PBEsol": -0.004, "RPBE": -0.009}, {"member": "Cr on a site of Os", "note": "The guest's moment differs by over 1 μB between sites, so their energies are of unlike magnetic states. In PBEsol the largest moments at the main sites are 0, 0.16 and 0 μB, unlike r²SCAN's, so its energies are of another magnetic state. In RPBE the largest moments at the main sites are 0, 1.32 and 0 μB, unlike r²SCAN's, so its energies are of another magnetic state.", "r2SCAN": -0.009, "PBEsol": -0.002, "RPBE": -0.005}, {"member": "Mn on a site of Os", "note": "In PBEsol the largest moments at the main sites are 0, 2.12 and 0.5 μB, unlike r²SCAN's, so its energies are of another magnetic state. In RPBE the largest moments at the main sites are 1.58, 2.57 and 1.86 μB, unlike r²SCAN's, so its energies are of another magnetic state.", "r2SCAN": -0.037, "PBEsol": 0.042, "RPBE": 0.005}, {"member": "Fe on a site of Os", "note": "r²SCAN in VASP gave no result, as its run crashed, or ran out of time or memory. In PBEsol the largest moments at the main sites are 0, 1.76 and 0.64 μB, unlike r²SCAN's, so its energies are of another magnetic state. In RPBE the largest moments at the main sites are 1.57, 2.21 and 1.7 μB, unlike r²SCAN's, so its energies are of another magnetic state.", "r2SCAN": -0.024, "PBEsol": 0.01, "RPBE": -0.006}, {"member": "Co on a site of Os", "note": "The two farthest sites differ by 0.031 eV, or 21% of the largest energy near the fault, so the reference is that uncertain. In PBEsol the largest moments at the main sites are 0, 0 and 0 μB, unlike r²SCAN's, so its energies are of another magnetic state. In RPBE the largest moments at the main sites are 0, 0 and 0 μB, unlike r²SCAN's, so its energies are of another magnetic state.", "r2SCAN": -0.023, "PBEsol": -0.026, "RPBE": -0.023}, {"member": "Ni on a site of Os", "note": "The two farthest sites differ by 0.042 eV, or 15% of the largest energy near the fault, so the reference is that uncertain.", "r2SCAN": -0.048, "PBEsol": -0.048, "RPBE": -0.046}, {"member": "Cu on a site of Os", "note": "The two farthest sites differ by 0.059 eV, or 13% of the largest energy near the fault, so the reference is that uncertain.", "r2SCAN": -0.093, "PBEsol": -0.085, "RPBE": -0.089}, {"member": "Zn on a site of Os", "note": "The two farthest sites differ by 0.066 eV, or 11% of the largest energy near the fault, so the reference is that uncertain.", "r2SCAN": -0.145, "PBEsol": -0.128, "RPBE": -0.137}, {"member": "Ga on a site of Os", "note": "The two farthest sites differ by 0.064 eV, or 10% of the largest energy near the fault, so the reference is that uncertain.", "r2SCAN": -0.176, "PBEsol": -0.158, "RPBE": -0.164}, {"member": "Ge on a site of Os", "note": "r²SCAN in VASP gave no result, as its run crashed, or ran out of time or memory. The two farthest sites differ by 0.057 eV, or 9% of the largest energy near the fault, so the reference is that uncertain.", "r2SCAN": -0.21, "PBEsol": -0.192, "RPBE": -0.195}, {"member": "As on a site of Os", "note": "The two farthest sites differ by 0.041 eV, or 5% of the largest energy near the fault, so the reference is that uncertain.", "r2SCAN": -0.277, "PBEsol": -0.252, "RPBE": -0.26}, {"member": "Se on a site of Os", "note": "The two farthest sites differ by 0.033 eV, or 4% of the largest energy near the fault, so the reference is that uncertain.", "r2SCAN": -0.319, "PBEsol": -0.284, "RPBE": -0.276}, {"member": "Y on a site of Os", "r2SCAN": -0.267, "PBEsol": -0.221, "RPBE": -0.239}, {"member": "Zr on a site of Os", "r2SCAN": -0.115, "PBEsol": -0.09, "RPBE": -0.103}, {"member": "Nb on a site of Os", "r2SCAN": -0.026, "PBEsol": -0.018, "RPBE": -0.025}, {"member": "Mo on a site of Os", "note": "The two farthest sites differ by 0.015 eV, or 56% of the largest energy near the fault, so the reference is that uncertain.", "r2SCAN": 0.003, "PBEsol": 0.004, "RPBE": 0.0}, {"member": "Ru on a site of Os", "r2SCAN": 0.004, "PBEsol": 0.003, "RPBE": 0.004}, {"member": "Rh on a site of Os", "r2SCAN": -0.016, "PBEsol": -0.015, "RPBE": -0.013}, {"member": "Pd on a site of Os", "note": "The two farthest sites differ by 0.038 eV, or 7% of the largest energy near the fault, so the reference is that uncertain.", "r2SCAN": -0.072, "PBEsol": -0.06, "RPBE": -0.066}, {"member": "Ag on a site of Os", "note": "The two farthest sites differ by 0.059 eV, or 7% of the largest energy near the fault, so the reference is that uncertain.", "r2SCAN": -0.157, "PBEsol": -0.132, "RPBE": -0.144}, {"member": "Cd on a site of Os", "note": "The two farthest sites differ by 0.071 eV, or 7% of the largest energy near the fault, so the reference is that uncertain.", "r2SCAN": -0.226, "PBEsol": -0.194, "RPBE": -0.207}, {"member": "In on a site of Os", "note": "The two farthest sites differ by 0.072 eV, or 7% of the largest energy near the fault, so the reference is that uncertain.", "r2SCAN": -0.259, "PBEsol": -0.228, "RPBE": -0.238}, {"member": "Sn on a site of Os", "note": "The two farthest sites differ by 0.066 eV, or 7% of the largest energy near the fault, so the reference is that uncertain.", "r2SCAN": -0.279, "PBEsol": -0.251, "RPBE": -0.256}, {"member": "Sb on a site of Os", "note": "The two farthest sites differ by 0.054 eV, or 5% of the largest energy near the fault, so the reference is that uncertain.", "r2SCAN": -0.304, "PBEsol": -0.279, "RPBE": -0.281}, {"member": "Te on a site of Os", "note": "The two farthest sites differ by 0.035 eV, or 3% of the largest energy near the fault, so the reference is that uncertain.", "r2SCAN": -0.352, "PBEsol": -0.325, "RPBE": -0.33}, {"member": "La on a site of Os", "r2SCAN": -0.494, "PBEsol": -0.438, "RPBE": -0.442}, {"member": "Hf on a site of Os", "r2SCAN": -0.108, "PBEsol": -0.086, "RPBE": -0.102}, {"member": "Ta on a site of Os", "r2SCAN": -0.035, "PBEsol": -0.027, "RPBE": -0.035}, {"member": "W on a site of Os", "note": "The two farthest sites differ by 0.017 eV, or 29% of the largest energy near the fault, so the reference is that uncertain.", "r2SCAN": -0.006, "PBEsol": -0.005, "RPBE": -0.009}, {"member": "Re on a site of Os", "r2SCAN": 0.0, "PBEsol": 0.001, "RPBE": -0.002}, {"member": "Ir on a site of Os", "r2SCAN": -0.012, "PBEsol": -0.011, "RPBE": -0.008}, {"member": "Pt on a site of Os", "note": "The two farthest sites differ by 0.031 eV, or 6% of the largest energy near the fault, so the reference is that uncertain.", "r2SCAN": -0.06, "PBEsol": -0.051, "RPBE": -0.052}, {"member": "Au on a site of Os", "note": "The two farthest sites differ by 0.051 eV, or 6% of the largest energy near the fault, so the reference is that uncertain.", "r2SCAN": -0.15, "PBEsol": -0.128, "RPBE": -0.136}, {"member": "Bi on a site of Os", "note": "The two farthest sites differ by 0.062 eV, or 5% of the largest energy near the fault, so the reference is that uncertain.", "r2SCAN": -0.4, "PBEsol": -0.362, "RPBE": -0.369}], "agreement": {"margin": 0.01, "all methods": {"on_each_member's_sign": {"agree": 36, "disagree": 1, "too_close_to_tell": 8}, "on_each_pair's_order": {"agree": 888, "disagree": 15, "too_close_to_tell": 87}}, "PBEsol against r2SCAN": {"on_each_member's_sign": {"agree": 37, "disagree": 1, "too_close_to_tell": 7}, "on_each_pair's_order": {"agree": 893, "disagree": 15, "too_close_to_tell": 82}, "mean_difference": 0.0195, "mean_absolute_difference_as_percent_of_the_mean_size": 14.1, "mean_absolute_difference_in_changes_between_members_as_percent_of_their_mean_size": 13.9}, "RPBE against r2SCAN": {"on_each_member's_sign": {"agree": 36, "disagree": 0, "too_close_to_tell": 9}, "on_each_pair's_order": {"agree": 905, "disagree": 7, "too_close_to_tell": 78}, "mean_difference": 0.0128, "mean_absolute_difference_as_percent_of_the_mean_size": 9.6, "mean_absolute_difference_in_changes_between_members_as_percent_of_their_mean_size": 10.7}}}]}